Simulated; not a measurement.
{"material": "amorphous ZrO₂ on SiGe₃", "family": "amorphous insulators on silicon, germanium and other cubic channels", "design": {"channel": "SiGe3", "host": "Zr", "guest": null, "share": 0.2, "nitrogen": 0}, "what": "one periodic stack of amorphous ZrO₂ and SiGe₃(001), with two interfaces", "formula": "Zr39Ge64O94Si24", "method": "A stack is periodic, with two abrupt interfaces on SiGe₃(001), and has no native oxide, interlayer, hydrogen or fixed charge. The insulator has just enough extra anions to take the electrons of the faces' cut bonds. The channel is an unstrained, ordered cell of eight atoms, and not a random alloy. The insulator was melted and quenched between the faces by the learned potential PET-MAD, with every mass set to 25 u, under restraints that keep the channel whole, its back bonds free of anions, the anions apart and the film unpolarised. Then r²SCAN relaxed it for up to about eight steps at one k-point, with the channel's inner planes held, and lined up the two sides by the potentials at their atoms. The insulator's edges are medians over 6 cells of the glass alone, which PET-MAD quenched and r²SCAN relaxed. They are from PBE0 with 1/ε∞ of exact exchange, in one snapshot of PET-MAD's zero-point and 300 K vibrations. The channel's edges are HSE06's at r²SCAN's lattice, with the valence edge raised as spin–orbit coupling raises r²SCAN's. The code is our DFT code, but for the channel's lattice and spin–orbit shift and the glass's ε∞, which are VASP's.", "check_against_measurements": {"summary": "This method failed its check, against internal photoemission from one group on 12 channels and photoemission from seven groups on silicon. Between channels, a change in the insulator's conduction edge over the channel's valence edge was 0.68 eV off (root mean square), where 0.5 was allowed and predicting no change gives 0.70. A change of insulator was 0.69 eV off for electrons, against 0.64, and 0.87 for holes, against 0.92. Without silica, both were about twice as far off as predicting no change. Against internal photoemission, the conduction edges of insulators other than silica lay 0.5 eV too low on silicon, on average, and 0.5 eV too high on germanium. Barriers for holes were 0.7 eV too high on average, and Al₂O₃'s and HfO₂'s on silicon 0.9 to 2.3 eV too high. Nine of the alloy channels weren't compared, SiGe among them. The channel's gap, which the barrier for electrons subtracts, is unchecked, as are the density, the permittivity and the bonds.", "properties": {}}, "caveats": ["The potential feels no long-range field, and it sets where the ions near the interface end up, and so the interface's dipole. Melting eight pairs again in r²SCAN moved their mean barriers by up to 0.7 eV, and the standard errors leave that out.", "A stack has a gap if r²SCAN gives it over 0.3 eV at its one k-point. The others are averaged in, and the mean is unsound if they are the majority.", "By our own rule, a cell is partly crystallised if its cations' strongest Bragg peak is over half a perfect crystal's. Glassy ones have 0.15 to 0.4 of it, and some lie between.", "The hybrid's gaps of these glasses can miss those of real films by about 2 eV either way. Silica's is 9.9 eV against a measured 8.9 (Afanas'ev and Stesmans, 2000)."], "this_stack": {"electron_barrier_ev": 1.549, "hole_barrier_ev": 3.082, "r2scan_gap_at_one_k_point_ev": 0.668}, "mean_of_all_stacks": {"electron_barrier_ev": 1.693, "hole_barrier_ev": 2.937, "percent_with_a_gap": 90.0}, "partly_crystallised": false, "strongest_bragg_peak_of_the_cations": 0.243, "mean_atom_of_the_channel_faces": {"bonds_to_insulator_anions": 2.0, "bonds_to_insulator_cations": 0.0, "bonds_along_the_face": 0.0, "share_with_under_four_bonds": 0.062}, "largest_force_left_ev_angstrom": 0.361, "quench_ps": 13.8, "structure_from_learned_potential": {"lattice_angstrom": [[11.229, 0.0, 0.0], [0.0, 11.229, 0.0], [0.0, 0.0, 31.296]], "sites_fractional": [["Ge", 0.038, 0.0247, 0.4479], ["Ge", 0.2479, 0.2312, 0.4418], ["Ge", 0.9915, 0.5158, 0.4517], ["Ge", 0.3009, 0.7933, 0.4528], ["Ge", 0.5035, 0.0008, 0.4364], ["Ge", 0.7089, 0.2055, 0.4472], ["Ge", 0.523, 0.5108, 0.4643], ["Ge", 0.7357, 0.7217, 0.451], ["Ge", 0.3725, 0.1211, 0.3939], ["Ge", 0.3876, 0.6244, 0.409], ["Ge", 0.8736, 0.1162, 0.4056], ["Ge", 0.8678, 0.6211, 0.4005], ["Si", 0.1258, 0.3819, 0.4075], ["Si", 0.1412, 0.8768, 0.4056], ["Si", 0.6192, 0.3745, 0.4073], ["Si", 0.6357, 0.8668, 0.4025], ["Si", 0.2457, 0.9942, 0.3561], ["Si", 0.2513, 0.5053, 0.3629], ["Si", 0.7531, 0.9949, 0.3594], ["Si", 0.7436, 0.4914, 0.3597], ["Ge", 0.9993, 0.2539, 0.3621], ["Ge", 0.0048, 0.7541, 0.3614], ["Ge", 0.503, 0.257, 0.3581], ["Ge", 0.5025, 0.7479, 0.3597], ["Ge", 0.1264, 0.1236, 0.314], ["Ge", 0.3736, 0.3764, 0.314], ["Ge", 0.1264, 0.6236, 0.314], ["Ge", 0.3736, 0.8764, 0.314], ["Ge", 0.6264, 0.1236, 0.314], ["Ge", 0.8736, 0.3764, 0.314], ["Ge", 0.6264, 0.6236, 0.314], ["Ge", 0.8736, 0.8764, 0.314], ["Ge", 0.0014, 0.9986, 0.2681], ["Ge", 0.2486, 0.2514, 0.2681], ["Ge", 0.0014, 0.4986, 0.2681], ["Ge", 0.2486, 0.7514, 0.2681], ["Ge", 0.5014, 0.9986, 0.2681], ["Ge", 0.7486, 0.2514, 0.2681], ["Ge", 0.5014, 0.4986, 0.2681], ["Ge", 0.7486, 0.7514, 0.2681], ["Ge", 0.3736, 0.1236, 0.2233], ["Ge", 0.3736, 0.6236, 0.2233], ["Ge", 0.8736, 0.1236, 0.2233], ["Ge", 0.8736, 0.6236, 0.2233], ["Si", 0.1264, 0.3764, 0.2232], ["Si", 0.1264, 0.8764, 0.2232], ["Si", 0.6264, 0.3764, 0.2232], ["Si", 0.6264, 0.8764, 0.2232], ["Si", 0.2486, 0.9986, 0.1794], ["Si", 0.2486, 0.4986, 0.1794], ["Si", 0.7486, 0.9986, 0.1794], ["Si", 0.7486, 0.4986, 0.1794], ["Ge", 0.0014, 0.2514, 0.1794], ["Ge", 0.0014, 0.7514, 0.1794], ["Ge", 0.5014, 0.2514, 0.1794], ["Ge", 0.5014, 0.7514, 0.1794], ["Ge", 0.1264, 0.1236, 0.1346], ["Ge", 0.3736, 0.3764, 0.1346], ["Ge", 0.1264, 0.6236, 0.1346], ["Ge", 0.3736, 0.8764, 0.1346], ["Ge", 0.6264, 0.1236, 0.1346], ["Ge", 0.8736, 0.3764, 0.1346], ["Ge", 0.6264, 0.6236, 0.1346], ["Ge", 0.8736, 0.8764, 0.1346], ["Ge", 0.9961, 0.0011, 0.0881], ["Ge", 0.2496, 0.2538, 0.0884], ["Ge", 0.0035, 0.4982, 0.088], ["Ge", 0.249, 0.7496, 0.0882], ["Ge", 0.4959, 0.0083, 0.0871], ["Ge", 0.7423, 0.2593, 0.0861], ["Ge", 0.4973, 0.5018, 0.0873], ["Ge", 0.746, 0.7612, 0.0874], ["Ge", 0.3775, 0.1386, 0.0381], ["Ge", 0.367, 0.6225, 0.0414], ["Ge", 0.8699, 0.1311, 0.0434], ["Ge", 0.8693, 0.623, 0.0442], ["Si", 0.1505, 0.3981, 0.045], ["Si", 0.1251, 0.874, 0.0448], ["Si", 0.6216, 0.3908, 0.0386], ["Si", 0.6287, 0.8999, 0.0429], ["Si", 0.232, 0.0125, 0.0037], ["Si", 0.2762, 0.5281, 0.9782], ["Si", 0.7301, 0.0394, 0.9954], ["Si", 0.7247, 0.5379, 0.997], ["Ge", 0.0291, 0.2505, 0.0106], ["Ge", 0.9885, 0.7573, 0.0007], ["Ge", 0.4746, 0.3032, 0.9861], ["Ge", 0.5211, 0.7497, 0.0025], ["O", 0.4835, 0.3834, 0.8273], ["O", 0.3917, 0.5223, 0.5008], ["O", 0.4091, 0.5713, 0.758], ["O", 0.4383, 0.9516, 0.6265], ["O", 0.4092, 0.8142, 0.8724], ["O", 0.8384, 0.1096, 0.7948], ["Zr", 0.3936, 0.5679, 0.6306], ["O", 0.6343, 0.646, 0.9857], ["O", 0.2553, 0.2365, 0.919], ["O", 0.3028, 0.6503, 0.9521], ["Zr", 0.0983, 0.3974, 0.9091], ["O", 0.7278, 0.8915, 0.7795], ["O", 0.1802, 0.9964, 0.6062], ["O", 0.7784, 0.2437, 0.4964], ["Zr", 0.5621, 0.5426, 0.8147], ["O", 0.5792, 0.3994, 0.5075], ["Zr", 0.1109, 0.9822, 0.6708], ["O", 0.1168, 0.9797, 0.8218], ["Zr", 0.1808, 0.3054, 0.7853], ["O", 0.075, 0.6204, 0.4834], ["O", 0.7859, 0.946, 0.9623], ["O", 0.9653, 0.6685, 0.8254], ["Zr", 0.7669, 0.3907, 0.5284], ["O", 0.7177, 0.2044, 0.6349], ["O", 0.4938, 0.8039, 0.949], ["Zr", 0.0895, 0.358, 0.5762], ["O", 0.8992, 0.8875, 0.8409], ["Zr", 0.307, 0.8062, 0.9228], ["O", 0.2426, 0.1242, 0.6743], ["O", 0.5565, 0.2446, 0.7412], ["O", 0.0177, 0.2672, 0.9537], ["O", 0.3351, 0.3152, 0.7494], ["Zr", 0.7686, 0.4424, 0.721], ["O", 0.7966, 0.2662, 0.7133], ["O", 0.2599, 0.7514, 0.5046], ["O", 0.5088, 0.2814, 0.9294], ["O", 0.4607, 0.2083, 0.5749], ["O", 0.6197, 0.7632, 0.7185], ["O", 0.0593, 0.0179, 0.7343], ["O", 0.5426, 0.0283, 0.7905], ["O", 0.2816, 0.6241, 0.589], ["Zr", 0.45, 0.1933, 0.7932], ["Zr", 0.5625, 0.309, 0.6178], ["O", 0.0388, 0.1965, 0.7934], ["O", 0.8338, 0.7517, 0.4939], ["Zr", 0.0749, 0.808, 0.8392], ["O", 0.3049, 0.2434, 0.8327], ["O", 0.5486, 0.6729, 0.6211], ["Zr", 0.2857, 0.6953, 0.7315], ["Zr", 0.6445, 0.1396, 0.6974], ["O", 0.9513, 0.8608, 0.6678], ["O", 0.2515, 0.9703, 0.9532], ["O", 0.7974, 0.0346, 0.712], ["O", 0.0395, 0.347, 0.6383], ["Zr", 0.5711, 0.7578, 0.8882], ["Zr", 0.9421, 0.1602, 0.7366], ["O", 0.1238, 0.1124, 0.9953], ["O", 0.8715, 0.7291, 0.7518], ["O", 0.5998, 0.1002, 0.4657], ["O", 0.3232, 0.445, 0.6754], ["O", 0.0134, 0.996, 0.9017], ["Zr", 0.9727, 0.0936, 0.8418], ["Zr", 0.9471, 0.6684, 0.5338], ["Zr", 0.0294, 0.5911, 0.7682], ["Zr", 0.5256, 0.8316, 0.6604], ["Zr", 0.1927, 0.3045, 0.672], ["O", 0.6726, 0.9077, 0.8732], ["O", 0.6862, 0.4315, 0.5875], ["Zr", 0.8507, 0.8891, 0.9075], ["O", 0.2276, 0.4005, 0.5358], ["O", 0.8206, 0.6728, 0.5854], ["O", 0.1416, 0.6056, 0.7188], ["O", 0.241, 0.2701, 0.6088], ["O", 0.1554, 0.7614, 0.7835], ["Zr", 0.7961, 0.7397, 0.8134], ["O", 0.2118, 0.8696, 0.7038], ["O", 0.3154, 0.0901, 0.771], ["O", 0.0017, 0.816, 0.5682], ["O", 0.7759, 0.7173, 0.888], ["O", 0.1438, 0.4865, 0.9637], ["Zr", 0.4602, 0.422, 0.7241], ["Zr", 0.868, 0.8432, 0.6137], ["Zr", 0.1213, 0.1256, 0.9268], ["O", 0.6334, 0.6215, 0.4768], ["O", 0.7946, 0.5553, 0.6727], ["O", 0.5693, 0.4385, 0.6675], ["Zr", 0.6982, 0.0338, 0.8264], ["O", 0.3666, 0.839, 0.7644], ["Zr", 0.2307, 0.5892, 0.5295], ["O", 0.7364, 0.3572, 0.8843], ["O", 0.5622, 0.5812, 0.8795], ["O", 0.3539, 0.2585, 0.4816], ["O", 0.1386, 0.1382, 0.4663], ["Zr", 0.4055, 0.3471, 0.5324], ["O", 0.0913, 0.2834, 0.7247], ["O", 0.9863, 0.129, 0.6673], ["O", 0.3741, 0.4235, 0.9684], ["O", 0.1629, 0.7727, 0.89], ["O", 0.5657, 0.9751, 0.704], ["O", 0.8819, 0.4979, 0.4972], ["O", 0.3904, 0.7096, 0.6777], ["O", 0.7156, 0.8328, 0.6479], ["Zr", 0.5409, 0.8599, 0.766], ["O", 0.4051, 0.9093, 0.4672], ["Zr", 0.6717, 0.2126, 0.9046], ["O", 0.956, 0.7831, 0.9482], ["Zr", 0.8991, 0.1992, 0.6181], ["O", 0.743, 0.5612, 0.8239], ["O", 0.6213, 0.4761, 0.7548], ["Zr", 0.3503, 0.1076, 0.6206], ["O", 0.4864, 0.1911, 0.6589], ["O", 0.7853, 0.4968, 0.9536], ["O", 0.5813, 0.1654, 0.8508], ["O", 0.6715, 0.1473, 0.9687], ["O", 0.5871, 0.7351, 0.8143], ["Zr", 0.0497, 0.0026, 0.5594], ["Zr", 0.7015, 0.5802, 0.6219], ["O", 0.0097, 0.9711, 0.4994], ["Zr", 0.7972, 0.5244, 0.8888], ["O", 0.0381, 0.1784, 0.569], ["Zr", 0.7868, 0.8524, 0.7145], ["O", 0.8044, 0.0948, 0.8801], ["O", 0.4481, 0.4365, 0.5911], ["O", 0.8926, 0.3409, 0.5721], ["O", 0.9063, 0.4713, 0.7544], ["O", 0.06, 0.543, 0.5618], ["O", 0.0537, 0.224, 0.8765], ["O", 0.9662, 0.4882, 0.887], ["Zr", 0.3747, 0.3389, 0.8824], ["O", 0.8912, 0.0158, 0.5942], ["Zr", 0.2111, 0.9537, 0.7653], ["O", 0.2491, 0.455, 0.8818], ["O", 0.1302, 0.466, 0.7964]]}, "structure_after_r2scan": {"lattice_angstrom": [[11.229, 0.0, 0.0], [0.0, 11.229, 0.0], [0.0, 0.0, 31.296]], "sites_fractional": [["Ge", 0.0344, 0.0247, 0.4469], ["Ge", 0.2463, 0.2277, 0.4423], ["Ge", 0.9892, 0.5111, 0.4507], ["Ge", 0.2981, 0.7945, 0.4511], ["Ge", 0.5013, 0.0003, 0.4369], ["Ge", 0.7079, 0.2018, 0.4486], ["Ge", 0.5119, 0.5205, 0.4559], ["Ge", 0.7345, 0.7182, 0.4496], ["Ge", 0.3711, 0.1199, 0.3939], ["Ge", 0.3828, 0.632, 0.4061], ["Ge", 0.8704, 0.1165, 0.4054], ["Ge", 0.8675, 0.6184, 0.3999], ["Si", 0.1273, 0.3805, 0.4082], ["Si", 0.1388, 0.8791, 0.4055], ["Si", 0.6172, 0.3712, 0.4096], ["Si", 0.6354, 0.8686, 0.4033], ["Si", 0.2452, 0.9937, 0.3555], ["Si", 0.25, 0.5053, 0.3622], ["Si", 0.7524, 0.9944, 0.3589], ["Si", 0.7417, 0.4892, 0.3597], ["Ge", 0.9998, 0.2536, 0.3619], ["Ge", 0.0043, 0.7536, 0.3608], ["Ge", 0.5027, 0.2565, 0.3582], ["Ge", 0.5049, 0.7516, 0.3586], ["Ge", 0.1264, 0.1236, 0.314], ["Ge", 0.3736, 0.3764, 0.314], ["Ge", 0.1264, 0.6236, 0.314], ["Ge", 0.3736, 0.8764, 0.314], ["Ge", 0.6264, 0.1236, 0.314], ["Ge", 0.8736, 0.3764, 0.314], ["Ge", 0.6264, 0.6236, 0.314], ["Ge", 0.8736, 0.8764, 0.314], ["Ge", 0.0014, 0.9986, 0.2681], ["Ge", 0.2486, 0.2514, 0.2681], ["Ge", 0.0014, 0.4986, 0.2681], ["Ge", 0.2486, 0.7514, 0.2681], ["Ge", 0.5014, 0.9986, 0.2681], ["Ge", 0.7486, 0.2514, 0.2681], ["Ge", 0.5014, 0.4986, 0.2681], ["Ge", 0.7486, 0.7514, 0.2681], ["Ge", 0.3736, 0.1236, 0.2233], ["Ge", 0.3736, 0.6236, 0.2233], ["Ge", 0.8736, 0.1236, 0.2233], ["Ge", 0.8736, 0.6236, 0.2233], ["Si", 0.1264, 0.3764, 0.2232], ["Si", 0.1264, 0.8764, 0.2232], ["Si", 0.6264, 0.3764, 0.2232], ["Si", 0.6264, 0.8764, 0.2232], ["Si", 0.2486, 0.9986, 0.1794], ["Si", 0.2486, 0.4986, 0.1794], ["Si", 0.7486, 0.9986, 0.1794], ["Si", 0.7486, 0.4986, 0.1794], ["Ge", 0.0014, 0.2514, 0.1794], ["Ge", 0.0014, 0.7514, 0.1794], ["Ge", 0.5014, 0.2514, 0.1794], ["Ge", 0.5014, 0.7514, 0.1794], ["Ge", 0.1264, 0.1236, 0.1346], ["Ge", 0.3736, 0.3764, 0.1346], ["Ge", 0.1264, 0.6236, 0.1346], ["Ge", 0.3736, 0.8764, 0.1346], ["Ge", 0.6264, 0.1236, 0.1346], ["Ge", 0.8736, 0.3764, 0.1346], ["Ge", 0.6264, 0.6236, 0.1346], ["Ge", 0.8736, 0.8764, 0.1346], ["Ge", 0.9946, 0.0017, 0.0888], ["Ge", 0.2493, 0.2526, 0.0883], ["Ge", 0.0042, 0.4969, 0.0886], ["Ge", 0.2502, 0.7472, 0.0892], ["Ge", 0.4958, 0.0083, 0.0876], ["Ge", 0.7421, 0.2565, 0.0863], ["Ge", 0.496, 0.5024, 0.0875], ["Ge", 0.7466, 0.7609, 0.0876], ["Ge", 0.3754, 0.1347, 0.0375], ["Ge", 0.3663, 0.6228, 0.0408], ["Ge", 0.8685, 0.1279, 0.0422], ["Ge", 0.8679, 0.6188, 0.0446], ["Si", 0.1493, 0.3966, 0.0443], ["Si", 0.1244, 0.8723, 0.0468], ["Si", 0.618, 0.3862, 0.039], ["Si", 0.6263, 0.8979, 0.0431], ["Si", 0.2282, 0.0088, 0.0048], ["Si", 0.261, 0.5183, 0.9824], ["Si", 0.7259, 0.035, 0.9958], ["Si", 0.7202, 0.5345, 0.9989], ["Ge", 0.029, 0.2475, 0.0114], ["Ge", 0.986, 0.7565, 0.0025], ["Ge", 0.4673, 0.3006, 0.9874], ["Ge", 0.5182, 0.7491, 0.0035], ["O", 0.478, 0.3826, 0.8301], ["O", 0.3971, 0.5089, 0.4966], ["O", 0.4042, 0.5649, 0.7572], ["O", 0.4395, 0.9426, 0.628], ["O", 0.4007, 0.799, 0.8734], ["O", 0.8366, 0.1023, 0.7945], ["Zr", 0.3895, 0.5601, 0.6286], ["O", 0.6296, 0.6425, 0.9886], ["O", 0.2634, 0.2095, 0.9181], ["O", 0.2905, 0.6438, 0.9559], ["Zr", 0.08, 0.3969, 0.9093], ["O", 0.7238, 0.8856, 0.7797], ["O", 0.1811, 0.9882, 0.6059], ["O", 0.7863, 0.2315, 0.4966], ["Zr", 0.5573, 0.5374, 0.8145], ["O", 0.5872, 0.3784, 0.5117], ["Zr", 0.1094, 0.9762, 0.6697], ["O", 0.1115, 0.9738, 0.8209], ["Zr", 0.1765, 0.3023, 0.7853], ["O", 0.0736, 0.6155, 0.4822], ["O", 0.7726, 0.9424, 0.9605], ["O", 0.9619, 0.6646, 0.8234], ["Zr", 0.7655, 0.3804, 0.5277], ["O", 0.7199, 0.1944, 0.6349], ["O", 0.4887, 0.7967, 0.9492], ["Zr", 0.092, 0.3489, 0.5743], ["O", 0.8959, 0.8827, 0.8409], ["Zr", 0.2993, 0.7949, 0.9247], ["O", 0.2441, 0.1175, 0.6739], ["O", 0.5547, 0.2374, 0.7413], ["O", 0.0163, 0.2625, 0.9541], ["O", 0.3351, 0.3094, 0.7508], ["Zr", 0.7604, 0.4359, 0.72], ["O", 0.7948, 0.26, 0.7137], ["O", 0.2635, 0.7396, 0.5019], ["O", 0.5035, 0.2787, 0.931], ["O", 0.4603, 0.1998, 0.5758], ["O", 0.6142, 0.7534, 0.7185], ["O", 0.0604, 0.0149, 0.7334], ["O", 0.5411, 0.0238, 0.7891], ["O", 0.2818, 0.6169, 0.5861], ["Zr", 0.446, 0.1866, 0.7931], ["Zr", 0.5653, 0.2999, 0.6177], ["O", 0.034, 0.1946, 0.7935], ["O", 0.8294, 0.7436, 0.494], ["Zr", 0.0723, 0.8017, 0.8386], ["O", 0.3001, 0.2374, 0.8319], ["O", 0.5477, 0.661, 0.6211], ["Zr", 0.2829, 0.6893, 0.7304], ["Zr", 0.6455, 0.1336, 0.6976], ["O", 0.9517, 0.8567, 0.6663], ["O", 0.2459, 0.9589, 0.9555], ["O", 0.801, 0.0292, 0.7117], ["O", 0.0399, 0.3406, 0.6363], ["Zr", 0.5658, 0.7556, 0.8879], ["Zr", 0.9423, 0.1559, 0.7359], ["O", 0.1218, 0.1091, 0.9959], ["O", 0.8668, 0.7268, 0.7509], ["O", 0.5957, 0.1, 0.4669], ["O", 0.3229, 0.4364, 0.6744], ["O", 0.0089, 0.9921, 0.9013], ["Zr", 0.9698, 0.0892, 0.8415], ["Zr", 0.9461, 0.6618, 0.5326], ["Zr", 0.0226, 0.587, 0.7662], ["Zr", 0.5259, 0.8186, 0.6599], ["Zr", 0.1904, 0.2963, 0.6704], ["O", 0.666, 0.9049, 0.8725], ["O", 0.6928, 0.4211, 0.5894], ["Zr", 0.8477, 0.8861, 0.9076], ["O", 0.2335, 0.3937, 0.5353], ["O", 0.8224, 0.6636, 0.5845], ["O", 0.1364, 0.6035, 0.7176], ["O", 0.2412, 0.2627, 0.6086], ["O", 0.1557, 0.7573, 0.7834], ["Zr", 0.793, 0.7347, 0.8134], ["O", 0.2084, 0.863, 0.7031], ["O", 0.3139, 0.0819, 0.7713], ["O", 0.0015, 0.8083, 0.5672], ["O", 0.7742, 0.716, 0.8876], ["O", 0.1295, 0.4872, 0.9623], ["Zr", 0.4572, 0.4144, 0.7239], ["Zr", 0.8682, 0.8362, 0.6127], ["Zr", 0.118, 0.1197, 0.9274], ["O", 0.6245, 0.6225, 0.4737], ["O", 0.7922, 0.552, 0.6732], ["O", 0.5746, 0.4227, 0.6695], ["Zr", 0.695, 0.0298, 0.8257], ["O", 0.365, 0.8335, 0.7626], ["Zr", 0.23, 0.5786, 0.5269], ["O", 0.7268, 0.3504, 0.8853], ["O", 0.5709, 0.5778, 0.8806], ["O", 0.354, 0.2449, 0.4824], ["O", 0.1309, 0.1408, 0.4658], ["Zr", 0.4168, 0.338, 0.5305], ["O", 0.0914, 0.2786, 0.7244], ["O", 0.9888, 0.1251, 0.6663], ["O", 0.3593, 0.4135, 0.97], ["O", 0.1557, 0.7673, 0.8906], ["O", 0.5765, 0.9639, 0.7038], ["O", 0.8788, 0.4899, 0.4953], ["O", 0.3862, 0.7, 0.6762], ["O", 0.7157, 0.8219, 0.6471], ["Zr", 0.5386, 0.8537, 0.7657], ["O", 0.4017, 0.9092, 0.4676], ["Zr", 0.6645, 0.205, 0.9053], ["O", 0.9515, 0.787, 0.9506], ["Zr", 0.8998, 0.1922, 0.6163], ["O", 0.7394, 0.5569, 0.8229], ["O", 0.6159, 0.4689, 0.7559], ["Zr", 0.3524, 0.0981, 0.6207], ["O", 0.4895, 0.1806, 0.659], ["O", 0.7763, 0.4954, 0.9545], ["O", 0.5737, 0.1586, 0.8514], ["O", 0.6659, 0.1449, 0.9703], ["O", 0.5812, 0.7299, 0.8144], ["Zr", 0.0517, 0.9941, 0.558], ["Zr", 0.7041, 0.5728, 0.6212], ["O", 0.0111, 0.9645, 0.4981], ["Zr", 0.7791, 0.5211, 0.8897], ["O", 0.0432, 0.1687, 0.5682], ["Zr", 0.7811, 0.8492, 0.7136], ["O", 0.7997, 0.0908, 0.8795], ["O", 0.4523, 0.4288, 0.5911], ["O", 0.8956, 0.3292, 0.5708], ["O", 0.9, 0.4677, 0.7525], ["O", 0.0613, 0.5344, 0.5592], ["O", 0.0509, 0.2198, 0.8771], ["O", 0.9498, 0.487, 0.8865], ["Zr", 0.3655, 0.3274, 0.8836], ["O", 0.8931, 0.0087, 0.5933], ["Zr", 0.2086, 0.9468, 0.7647], ["O", 0.236, 0.4391, 0.8827], ["O", 0.1245, 0.4633, 0.7949]]}, "definitions": "The barrier for holes is the channel's valence edge less the insulator's, and that for electrons is the insulator's conduction edge less the channel's. By our own rule, the glass's valence edge passes over one filled level for every 20 anions, which in oxides usually puts it 0.2 to 0.7 eV under the highest, and with nitrogen can put it further. Its conduction edge passes over up to as many empty levels that are spread over fewer than ten atoms.", "run_times": ["r²SCAN and HSE06 on the channel's crystal in our DFT code (8 atoms): 227 s on 16 vCPUs (AMD EPYC).", "melt, quench and vibrations of the glass with PET-MAD, 6 runs (99 atoms): 888 to 1,535 s each on 4 vCPUs (AMD EPYC, Intel Xeon).", "r²SCAN relaxation of the glass in our DFT code, 6 runs (99 atoms): 70 to 394 s each on 16 vCPUs (AMD EPYC, Intel Xeon).", "levels of the glass in our DFT code, once with HSE06 and twice with dielectric-dependent PBE0, 6 runs (99 atoms): 195 to 486 s each on 16 vCPUs (AMD EPYC, Intel Xeon).", "melt and quench of the insulator on the channel with PET-MAD, 10 runs (221 atoms): 616 to 1,174 s each on 16 vCPUs (AMD EPYC, Intel Xeon).", "r²SCAN relaxation of the stack in our DFT code, 10 runs (221 atoms): 166 to 935 s each on 16 vCPUs (AMD EPYC, Intel Xeon)."]}